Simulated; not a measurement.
{"formula": "Bi2Te3", "space_group": "R-3m", "property": "a dopant's or impurity's charge states, levels and formation energy", "of": {"defect": "Mo on Bi's site"}, "series": ["Guests on Bi's site in Bi2Te3 (R-3m)", "Mo on Bi's site in different crystals"], "results": {"r²SCAN+rVV10": {"method": {"name": "r²SCAN+rVV10 supercell at one k-point, searched from several starting structures in PBEsol, corrected for its size, and set against HSE06's band edges, with the energies of the states that are stable or nearly so from a larger supercell of 95 atoms at four k-points", "program": "VASP 6.6.1 for the supercells and the alignment of the band edges, and our DFT code for the host's permittivities, gap in HSE06 and competing phases, with our own scripts for the search, the relaxations and the size correction", "known_error": "As it's run here, against 33 measured levels of 4d and 5d metals on a site (21 in Si or Ge), this method was 0.18 eV off on average, or 14% of the gap (35% at worst), and mostly too high, where guessing mid-gap is 26% off. Any that it didn't find in the gap (5) count as at its edge. That passed our mark. For impurities of all sorts it missed our pass mark in Ge, since it lacked over a fifth of the levels and it often mistook the change from one guest to another: 29 levels were 24% of the gap off on average, and mostly too high. The tests of the method as it's run here weren't blind: the calculation, and our rules for which values count, were refined after results on those cases had been seen, though nothing was fitted to them. Formation energies were checked only for 8 interstitial 3d metals in Si, and were 0.43 eV (16%) from measured ones on average, and mostly too low.", "formation_energies": "They are VASP's, all lowered by 0.03 eV, which is our DFT code's difference from it on single points at a charge of 0, each with its own elements. That is because VASP's PAW files here are lighter."}, "values": {"host_band_gap_in_HSE06_eV": 0.84, "stable_charges": [0], "further_charges_may_be_stable": true, "transition_levels": [], "formation_energy_with_fermi_level_at_valence_band_top_eV": {"+3": 1.21, "+1": 1.16, "0": 1.0}, "formation_energy_with_fermi_level_in_mid_gap_eV": 1.0, "growth_for_these_energies": {"favours_the_defect": "most", "chemical_potentials_from_elements_at_0_K_eV": {"Mo": -0.2, "Bi": -0.14}, "in_equilibrium_with": ["solid Mo₃Te₄ from the Materials Project", "solid MoTe₂ from the Materials Project"]}, "unpaired_electrons": {"0": 3}}, "bader_charges": {"method": "Bader's partition of r²SCAN+rVV10's density in our DFT code, on VASP's structures and spins, in units of e. They are usually much smaller than formal charges.", "by_the_cell's_charge": {"0": {"guest": 0.94, "atom_that_it_replaces": 0.75, "nearest_neighbours": [{"element": "Te", "count": 6, "mean_charge": -0.57, "in_the_perfect_crystal": -0.54}]}}}, "second_code": {"method": "Our DFT code repeated the stable states in r²SCAN+rVV10 as single points on VASP's structures and spins, with its own PAW files and its own energies of the elements. It then searched each for a lower electronic state, with the spin free and the atoms held. The structures, the band edges, any change in a larger supercell and any hydrogen-like estimate are taken from the first calculation, so those aren't checked.", "formation_energy_from_the_elements_in_mid_gap": {"VASP_eV": 0.97, "dft_eV": 0.94, "difference_as_percent": -3.3}, "search_by_charge": {"0": "It found no state more than 0.05 eV lower."}}}, "HSE06": {"method": {"name": "HSE06 supercell at one k-point, with the atoms relaxed from where r²SCAN+rVV10 left them after a search in PBEsol, and corrected for its size, with r²SCAN+rVV10's changes of energy in a larger supercell of 95 atoms at four k-points", "program": "Our DFT code, after the semilocal runs in VASP 6.6.1, with our own scripts for the search, the relaxations and the size correction", "known_error": "As it's run here, against 33 measured levels of 4d and 5d metals on a site (21 in Si or Ge), this method was 0.12 eV off on average, or 10% of the gap (32% at worst), and mostly too high, where guessing mid-gap is 26% off. Any that it didn't find in the gap (6) count as at its edge. That passed our mark. For impurities of all sorts it missed our pass mark in Ge, since it lacked over a fifth of the levels and it often mistook the change from one guest to another: 30 levels were 24% of the gap off on average, and mostly too high. The tests of the method as it's run here weren't blind: the calculation, and our rules for which values count, were refined after results on those cases had been seen, though nothing was fitted to them."}, "values": {"host_band_gap_eV": 0.86, "stable_charges": [0], "transition_levels": []}}, "DD-RSH-CAM": {"method": {"name": "DD-RSH-CAM supercell at one k-point, with the atoms relaxed from where r²SCAN+rVV10 left them after a search in PBEsol, and corrected for its size, with r²SCAN+rVV10's changes of energy in a larger supercell of 95 atoms at four k-points", "program": "Our DFT code, after the semilocal runs in VASP 6.6.1, with our own scripts for the search, the relaxations and the size correction", "known_error": "As it's run here, against 31 measured levels of 4d and 5d metals on a site (21 in Si or Ge), this method was 0.17 eV off on average, or 13% of the gap (32% at worst), and mostly too high, where guessing mid-gap is 25% off. Any that it didn't find in the gap (6) count as at its edge. That passed our mark. It gave no value for 2 more. For impurities of all sorts it missed our pass mark in Ge, since it lacked over a fifth of the levels and it often mistook the change from one guest to another: 30 levels were 23% of the gap off on average, and mostly too high. The tests of the method as it's run here weren't blind: the calculation, and our rules for which values count, were refined after results on those cases had been seen, though nothing was fitted to them."}, "values": {"host_band_gap_eV": 0.7, "stable_charges": [0], "transition_levels": []}}}, "agreement": "The functionals r²SCAN+rVV10, HSE06 and DD-RSH-CAM agree that this defect stays neutral, with no donor or acceptor level. Further charges may be stable in r²SCAN+rVV10. These results aren't independent: the hybrids start from r²SCAN+rVV10's structures and spins, or from each other's, and try no other charge, and r²SCAN+rVV10 takes HSE06's band edges.", "formation_energy_from_the_elements_in_mid_gap": {"about": "The guest comes from its element at 0 K, and any atom that it replaces returns to its own, so no compound limits their chemical potentials. The Fermi level is in the middle of HSE06's gap, and each method has its own lowest charge there. The elements have r²SCAN's structures and magnetic orders in each method, but for weak moments and moves worth under 0.05 eV, and any change that r²SCAN found in a larger supercell is added in each. Unless it's noted otherwise, the r²SCAN and rev-vdW-DF2 values are VASP's, shifted by our DFT code's difference from it on single points in r²SCAN. The HSE06 value comes from the same code and supercells as its levels, with no dispersion forces. The rev-vdW-DF2 value comes from single points in VASP on r²SCAN's structures and spins, at each charge within 0.5 eV of the lowest in r²SCAN. HSE06's and rev-vdW-DF2's formation energies haven't been checked against measurements. HSE06's value rests on elemental Mo, and a hybrid is poorly suited to a metal with partly filled d bands.", "r²SCAN+rVV10": {"program": "VASP, shifted towards our DFT code", "charge": 0, "energy_eV": 0.94}, "HSE06": {"program": "our DFT code", "charge": 0, "energy_eV": 0.58, "by_charge_with_fermi_level_at_valence_band_top_eV": {"0": 0.58}}, "rev-vdW-DF2": {"program": "VASP, shifted towards our DFT code", "charge": 0, "energy_eV": 1.59}, "agreement": {"on_the_sign": "they agree", "spread_eV": 1.01, "spread_as_percent_of_the_mean_size": 97}}, "explaining_quantities": {"about": "These are for the first supercell, and the charges that came out stable, except those whose energy is only an estimate. Each functional relaxes from the last one's structure, and stops once it's predicted to gain under 8 meV more (16 in r²SCAN, after its first step), so distances may be a few hundredths of an Å off its own minimum, or still the last one's. One k-point can split bonds that should be equal, by as much as 6% for a soft centre in a narrow gap, and so a splitting of that size doesn't show a real distortion. A guest's move off its site may be false too. Orbitals are Kohn–Sham ones at the supercell's one k-point, which misses the band edges, and count from that functional's own valence-band top with no correction for the cell's charge, so they aren't transition levels. The nearest atoms needn't all be bonded.", "host_band_edges_on_r²SCAN+rVV10's_structure_with_the_mean_potentials_aligned": {"r²SCAN+rVV10": {"valence_band_top_eV": 0.0, "conduction_band_bottom_eV": 0.66}, "HSE06": {"valence_band_top_eV": -0.18, "conduction_band_bottom_eV": 0.66}}, "host_static_permittivity_in_r²SCAN_principal_values": [23.5, 102.9, 102.9], "r²SCAN+rVV10": {"moments_and_shares": "within VASP's atomic spheres", "nearest_atoms_of_the_replaced_atom_Å": {"Te": [3.05, 3.08, 3.11, 3.25, 3.27, 3.28]}, "by_charge": {"0": {"nearest_atoms_Å": {"Te": [2.84, 2.84, 2.86, 2.91, 2.92, 2.93]}, "guest_off_its_site_Å": 0.24, "largest_move_of_a_host_atom_Å": 0.41, "the_cell's_moment_μB": 3, "moment_on_the_guest_μB": 2.52, "highest_filled_orbital": {"eV": -0.14, "percent_on_the_guest": 21}, "lowest_empty_orbital": {"eV": 1.09, "percent_on_the_guest": 17}}}}, "HSE06": {"moments_and_shares": "Hirshfeld's and Voronoi's, in our DFT code", "nearest_atoms_of_the_replaced_atom_Å": {"Te": [3.05, 3.07, 3.09, 3.25, 3.27, 3.27]}, "by_charge": {"0": {"nearest_atoms_Å": {"Te": [2.83, 2.83, 2.86, 2.89, 2.9, 2.91]}, "guest_off_its_site_Å": 0.28, "largest_move_of_a_host_atom_Å": 0.45, "the_cell's_moment_μB": 3, "moment_on_the_guest_μB": 2.59, "highest_filled_orbital": {"eV": -0.18, "percent_on_the_guest": 7}, "lowest_empty_orbital": {"eV": 1.4, "percent_on_the_guest": 7}}}}, "DD-RSH-CAM": {"moments_and_shares": "Hirshfeld's and Voronoi's, in our DFT code", "nearest_atoms_of_the_replaced_atom_Å": {"Te": [3.05, 3.08, 3.11, 3.25, 3.27, 3.28]}, "by_charge": {"0": {"nearest_atoms_Å": {"Te": [2.84, 2.84, 2.87, 2.9, 2.91, 2.92]}, "guest_off_its_site_Å": 0.28, "largest_move_of_a_host_atom_Å": 0.45, "the_cell's_moment_μB": 3, "moment_on_the_guest_μB": 2.65, "highest_filled_orbital": {"eV": -0.24, "percent_on_the_guest": 4}, "lowest_empty_orbital": {"eV": 1.2, "percent_on_the_guest": 8}}}}}, "structure": {"host": {"relaxed_in": "r²SCAN+rVV10", "relaxed_by": "our DFT code", "cell": {"a": 4.395, "c": 31.38}, "sites": [["Bi", "6c", 0, 0, 0.3984], ["Te", "3a", 0, 0, 0], ["Te", "6c", 0, 0, 0.2137]], "starting_structure": "a measured one from the Crystallography Open Database"}, "defect_in_r²SCAN+rVV10": {"supercell_vectors_Å": [[-10.987, 3.806, 0.0], [-2.197, 6.344, -10.46], [-2.197, -8.881, -10.46]], "the_16_nearest_atoms_from_the_guest_by_charge_Å": {"0": [["Te", -1.96, -1.15, 1.69], ["Te", 1.95, -1.14, 1.73], ["Te", -0.02, 2.25, 1.77], ["Te", -2.03, 1.18, -1.73], ["Te", 2.04, 1.23, -1.69], ["Te", -0.01, -2.36, -1.74], ["Bi", 4.36, 0.02, 0.22], ["Bi", -4.36, 0.02, 0.21], ["Bi", -2.2, 3.78, 0.24], ["Bi", 2.18, 3.79, 0.25], ["Bi", 2.2, -3.78, 0.2], ["Bi", -2.18, -3.8, 0.2], ["Bi", 2.21, -1.25, -3.88], ["Bi", -2.18, -1.24, -3.91], ["Bi", 0.0, 2.58, -3.87], ["Te", -4.38, -2.53, -1.85]]}}}, "notes": {"on all the methods": ["Charges from +3 to −3 were calculated, in a supercell of 50 atoms whose images lie 11.6 Å apart. There, at one mean-value k-point, away from Γ, VASP relaxed 70 defect structures with PBEsol, and then, with r²SCAN+rVV10, the best at each charge that the defect held. A relaxation stops, often at its first step in the second functional, once it is predicted to gain under 4 meV more in the first or 8 meV in the second (16 after its first step), and that gain is counted. One that runs out of steps may have up to 50 meV left. The size correction (after Kumagai and Oba) uses a static permittivity of 23 to 103 by axis. Of the structures in PBEsol, 24 began from random distortions, at charges of +3, +2, +1 and 0. Where PBEsol left other forms near the best there, the lowest few were relaxed in r²SCAN+rVV10 too. That stage found no clearly lower state that is counted.", "Only the nearest neighbours are listed, so longer bonds may be left out.", "Every value leaves out spin–orbit coupling, which in r²SCAN+rVV10 narrows the host's gap by 0.60 eV (88%).", "The host was relaxed with its symmetry kept. On a coarser k-mesh that both codes took, VASP's gap with the supercell's PAW files differs from our DFT code's in HSE06 by −0.060 eV (−7.1%), and in DD-RSH-CAM by −0.023 eV (−3.4%). The conduction-band bottom is set by our DFT code's gap, so depths below it from VASP's cells would change by as much against VASP's own.", "DD-RSH-CAM's share of exact exchange comes from the electronic permittivity in r²SCAN, and wasn't made self-consistent. Fitted to the screening in the random-phase approximation on r²SCAN's bands, its inverse range is 1.16 Å⁻¹.", "Spin–orbit coupling closes the host's gap in r²SCAN, or nearly does, and may invert its bands, so that gap's change may understate how far the edges move.", "The search can still miss a lower structure. In 91 settled defects of a random sample, twelve further random starting structures at each charge that they held lowered the least energy at some Fermi level by over 0.1 eV in 11, in r²SCAN's first supercell. The median of those falls was 0.4 eV (17% of the gap), and the largest 1.9 eV. Counting unstable charges too, 27 of 424 states fell by over 0.1 eV. This record's values include no such further random structures.", "To scale any error here, 0.1 eV is 12% of this crystal's gap in HSE06. The tests and other runs of ours that the methods' notes cite mostly used earlier builds of the programs."], "on r²SCAN+rVV10": ["Aligned by the mean electrostatic potential, HSE06's valence-band top lies 0.18 eV below r²SCAN+rVV10's, and its conduction-band bottom level with r²SCAN+rVV10's, whose gap is 0.66 eV with the supercell's settings. Unless it is said below, a deep level stays put while those edges move, so its depth changes by that edge's shift.", "With r²SCAN+rVV10, VASP also relaxed the states that are stable or nearly so in a larger supercell, of 95 atoms whose images lie 15.2 Å apart, and corrected them likewise. That changed their energies by −0.36 eV at +3, −0.29 eV at +2 with the electron trapped, −0.29 eV at +1 and −0.32 eV at 0. In that cell they and the perfect crystal were last relaxed with four k-points in place of one, which by itself changed their energies by up to 0.35 eV, except that a state with a trapped or a widely spread carrier kept one, and takes that change from a state without it. The results include those changes, while the structures are the first cell's. Any other charge takes the change of the nearest one that was repeated without a trapped carrier. Counting from the valence-band top, the first cell alone gave no level in the gap. A still larger cell might move the formation energy by up to as much again, either way.", "The defect is neutral at every Fermi level, with no level in the gap. No positive state was found to be stable in the gap (though the crossing (+1/0) lies only 0.16 eV inside the valence band).", "At a charge of 0, with three unpaired electrons and 84% of the atoms' spin on one Mo, it has 6 Te at 2.84 to 2.93 Å, where Bi had 6 Te at 3.06 to 3.26 Å.", "Where Mo has a partly filled d or f shell, its levels are less sure, since r²SCAN misplaces such a shell. At a charge of +1 the defect misses being stable only because an empty level with a wide orbital is taken to move with the valence-band top. If that level is really the defect's own, the defect may turn positive in the gap after all.", "These further numbers aren't settled. The distortion that traps the electron costs 0.13 eV, so that its light would peak at 0.02 eV.", "With the Fermi level at the valence-band top, the formation energy is 1.35 eV at a charge of +2 and 5.15 eV at −3. By these runs those charges are never stable, and in a larger cell the defect may not keep them.", "At a charge of +1, where it isn't stable, the last carriers may be the band's own, which only so small a cell holds near the defect.", "The chemical potentials rest on energies at 0 K in r²SCAN+rVV10, by our DFT code, of the elements, the host and any competing phases, each relaxed within its symmetry and searched for lower magnetic states in small cells. Those phases were picked from lists of known and predicted crystals by earlier calculations and learned potentials' estimates, so one may have been missed. Unmeasured cells that seem to be only the host with a little of the guest weren't counted."], "on HSE06": ["Our DFT code then relaxed the perfect cell and six of the defect's structures in HSE06, on the same lattice but without dispersion forces. The perfect cell's atoms moved by up to 0.03 Å, which gained 0.03 eV, and the defect's structures were given the same moves beforehand. The valence-band top and the gap of 0.86 eV are HSE06's by our DFT code for the crystal's own cell, whose atoms were relaxed likewise, but on a k-mesh and with its symmetry kept. That widened the gap by 0.02 eV.", "At each structure's end our DFT code searched for a lower electronic state, with the net spin free. The atoms were held in that search, so it can miss a state that is lower only once they have moved. At a charge of +3 it found a state 0.03 eV lower, with a net moment of 0.0 μB, which isn't counted, since a carrier is in a band or a wide orbital there, which gains too much by exchange with itself in so small a cell. At a charge of −3 it found a state 0.22 eV lower, with a net moment of 0.0 μB, which isn't counted, since a carrier is in a band or a wide orbital there, which gains too much by exchange with itself in so small a cell.", "With r²SCAN+rVV10, VASP also relaxed the states that are stable or nearly so in a larger supercell, of 95 atoms whose images lie 15.2 Å apart, and corrected them likewise. That changed their energies by −0.36 eV at +3, −0.29 eV at +2, −0.29 eV at +1 and −0.32 eV at 0. In that cell they and the perfect crystal were last relaxed with four k-points in place of one, which by itself changed their energies by up to 0.35 eV, except that a state with a trapped or a widely spread carrier kept one, and takes that change from a state without it. HSE06 wasn't run in that cell, and its energies at those charges are given the same changes. Any other charge takes the change of the nearest one that was repeated without a trapped carrier. Where its own electron is spread and not trapped, that state takes the change of the one without it.", "The defect is neutral at every Fermi level, with no level found in the gap. No positive state was found to be stable in the gap (though the crossing (+1/0) lies only 0.11 eV inside the valence band). No negative state was found to be stable in the gap.", "Counting from the valence-band top, the study from r²SCAN+rVV10's energies, in HSE06's gap of 0.84 eV on r²SCAN's structure, has no level in the gap.", "At a charge of 0, with three unpaired electrons and 86% of the atoms' spin on one Mo, it has 6 Te at 2.83 to 2.91 Å, where Bi had 6 Te at 3.05 to 3.25 Å, and lies 0.3 Å off the site.", "The defect's own relaxation in HSE06 gained 0.05 eV at +3, 0.05 eV at +2, 0.03 eV at +1, 0.02 eV at 0 and 0.03 eV at −3.", "Where Mo has a partly filled d or f shell, its levels are less sure, since its starting structures and spins come from semilocal functionals, and a hybrid too can misplace such a shell."], "on DD-RSH-CAM": ["Our DFT code then relaxed the perfect cell and six of the defect's structures in DD-RSH-CAM, on the same lattice but without dispersion forces. The perfect cell's atoms hardly moved. The valence-band top and the gap of 0.70 eV are DD-RSH-CAM's by our DFT code for the crystal's own cell, whose atoms were relaxed likewise, but on a k-mesh and with its symmetry kept. That hardly changed the gap. DD-RSH-CAM's share of exact exchange falls from 100% at short range to 4% at long range, which is the inverse of the crystal's electronic permittivity, and is half way between at 0.4 Å.", "At each structure's end our DFT code searched for a lower electronic state, with the net spin free. The atoms were held in that search, so it can miss a state that is lower only once they have moved. At a charge of +3 it found a state 0.13 eV lower, with a net moment of 0.0 μB, which isn't counted, since a carrier is in a band or a wide orbital there, which gains too much by exchange with itself in so small a cell. At a charge of −3 it found a state 0.34 eV lower, with a net moment of 0.0 μB, which isn't counted, since a carrier is in a band or a wide orbital there, which gains too much by exchange with itself in so small a cell.", "With r²SCAN+rVV10, VASP also relaxed the states that are stable or nearly so in a larger supercell, of 95 atoms whose images lie 15.2 Å apart, and corrected them likewise. That changed their energies by −0.36 eV at +3, −0.29 eV at +2, −0.29 eV at +1 and −0.32 eV at 0. In that cell they and the perfect crystal were last relaxed with four k-points in place of one, which by itself changed their energies by up to 0.35 eV, except that a state with a trapped or a widely spread carrier kept one, and takes that change from a state without it. DD-RSH-CAM wasn't run in that cell, and its energies at those charges are given the same changes. Any other charge takes the change of the nearest one that was repeated without a trapped carrier. Where its own electron is spread and not trapped, that state takes the change of the one without it.", "The defect is neutral at every Fermi level, with no level found in the gap. No positive state was found to be stable in the gap (though the crossing (+1/0) lies only 0.17 eV inside the valence band). No negative state was found to be stable in the gap.", "Counting from the valence-band top, the study from r²SCAN+rVV10's energies, in HSE06's gap of 0.8 eV, has no level in the gap.", "At a charge of 0, with three unpaired electrons and 87% of the atoms' spin on one Mo, it has 6 Te at 2.84 to 2.92 Å, where Bi had 6 Te at 3.06 to 3.26 Å, and lies 0.3 Å off the site.", "The defect's own relaxation in DD-RSH-CAM gained 0.04 eV at +3, 0.17 eV at +2, 0.04 eV at +1, 0.02 eV at 0 and 0.04 eV at −3.", "Where Mo has a partly filled d or f shell, its levels are less sure, since its starting structures and spins come from semilocal functionals, and a hybrid too can misplace such a shell."]}, "run_times": ["HSE06 single point, with a search for lower states, in our DFT code (50 atoms): 195 s on 8 vCPUs (AMD EPYC).", "HSE06 relaxation, with a search for lower states, in our DFT code (50 atoms): 16 s on one H200.", "HSE06 band edges of the host in our DFT code, 2 runs (5 atoms): 8 to 13 s each on 16 vCPUs (AMD EPYC, Intel Xeon).", "HSE06 relaxation of the host's own cell in our DFT code (5 atoms): 56 s on 8 vCPUs (Intel Xeon).", "HSE06 relaxation, with a search for lower states, in our DFT code, 6 runs (50 atoms): 614 to 1,989 s each on 8 vCPUs (AMD EPYC, Intel Xeon).", "DD-RSH-CAM single point, with a search for lower states, in our DFT code (50 atoms): 228 s on 8 vCPUs (AMD EPYC).", "DD-RSH-CAM relaxation, with a search for lower states, in our DFT code, 7 runs (50 atoms): 136 to 2,465 s each on 8 vCPUs (AMD EPYC, Intel Xeon).", "DD-RSH-CAM band edges of the host in our DFT code (5 atoms): 8 s on 16 vCPUs (AMD EPYC).", "DD-RSH-CAM relaxation of the host's own cell in our DFT code (5 atoms): 15 s on 8 vCPUs (AMD EPYC).", "HSE06 single point of a reference in our DFT code, 2 runs (1 to 2 atoms): 11 to 16 s each on 8 vCPUs (AMD EPYC).", "r²SCAN+rVV10 single point, with a search for lower states, in our DFT code, 2 runs (50 atoms): 95 to 260 s each on 8 vCPUs (AMD EPYC, Intel Xeon).", "r²SCAN+rVV10 single point of a reference in our DFT code, 2 runs (1 to 2 atoms): 4 to 14 s each on 8 vCPUs (AMD EPYC, Intel Xeon)."]}